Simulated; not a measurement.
{"what": "Decomposition of PtF2 in the gas", "formula": "PtF2", "about": "The first step by which one uncharged molecule falls into two, in the gas, which competes with atomic layer deposition. Routes of several steps, chains of radicals, reactions between molecules and those on surfaces weren't searched, and any of them can be far faster. The molecule is a precursor, a co-reactant or a possible by-product of a cycle that deposits a conductor, and may never have been made. Formulas show which atoms are joined, and no multiple bonds.", "method": {"program": "The DFT code, in Gaussian basis sets, with all electrons and scalar relativity (X2C), but for the values that are marked as in plane waves.", "search": "The learned potential OrbMol-v2 searched each species' shapes, conformers and spins. It also ranked the breaking of every bond outside a ring, and the usual eliminations, in which an atom or group moves through a ring of up to six to another that then leaves. It sought the saddles of up to six with low products. DFT followed the loss of each ligand from a metal, and what the potential found likeliest of the rest. Retro-ene steps, those that break two bonds of a ring, and most within one alkyl group weren't searched.", "structures": "The lowest few forms of each low spin, and the saddles, were relaxed in PBE0-D3(BJ), which also gave the harmonic vibrations. That used x2c-TZVPPall on C and H, and the energies' basis on other atoms.", "energies": "Single points on those structures, each with a search for lower electronic states, in x2c-TZVPPall (quadruple zeta from K on) with added diffuse functions, and with no counterpoise correction. Open shells are unrestricted, and so is a singlet where that lowers it. Each species has the spin that is lowest in ωB97M-V, which is the main method, and a saddle has the molecule's. ωB97M(2) is a double hybrid, which can fail badly for a partly filled d shell.", "CCSD(T)": "On restricted Hartree–Fock orbitals, in x2c-TZVPPall, plus MP2's change on going to x2c-QZVPPall with added diffuse functions. Hf to Hg instead have cc-pwCVTZ-PP and cc-pwCVQZ-PP, with core potentials. The valence is correlated, with any shells just under it. It isn't extrapolated to a complete basis.", "plane_waves": "Four functionals that are used on metals' surfaces are shown for comparison, and enter no rate. They are PAW single points on the same structures and spins, with 10 Å or more between periodic images, and cutoffs centred on 510 or 570 eV. RPBE has no dispersion, and optB88-vdW is close kin to rev-vdW-DF2, so their agreement shows little.", "thermal_terms": "An ideal gas of rigid rotors with unscaled harmonic vibrations, in one conformer. The entropy of modes under about 100 cm⁻¹ is damped by Grimme's formula. All the methods share these terms, and the spin–orbit shift.", "charges_and_bond_orders": "Intrinsic charges come from the DFT code's own form of intrinsic atomic orbitals, and bond orders are Wiberg–Mayer indices in similar orbitals.", "rates": "A channel with a saddle has transition-state theory's rate, with no tunnelling. One without is a rough ceiling, as no path was calculated: the equilibrium constant, times the rate at which its products would rejoin at every collision of hard spheres 5 Å across. That ceiling and kT/h cap every channel. A barrier to rejoining, a change of spin or the need to line up can make the real rate lower by powers of ten. Each is then slowed to 100 Pa of N2 by Lindemann and Hinshelwood's formula, with strong collisions and harmonic states. They're forward rates alone, and an error of 10 kJ/mol changes one 8-fold at 300 °C. The shared entropies' error can be tenfold too, and isn't in the spread."}, "check_against_measurements": "On 30 measured transition metals' bond enthalpies (nearly all to F, Cl or methyl, and none of them to Zr or Hf), ωB97M-V is off by a mean of 18 kJ/mol (4.8%), and passes the marks that were set beforehand. Those had too few cases like this molecule's fastest channel to check it. Against 5 measured rates of silanes' and aluminium alkyls' eliminations at high pressure, the rates were off by a mean factor of 18.1 in ωB97M-V, 19.8 in PBE0-D3(BJ) and 86.0 in r²SCAN-D4. As free-energy barriers, in ωB97M-V, 8 differences between them of over 0.2 eV (0.68 on average) were 29% off, and 100% had the right sign. So ωB97M-V missed our pass mark (tenfold, with differences under 50% off and 85% right in sign). No transition metal's rate was checked, nor the slowing at low pressure.", "searched": {"starts_of_the_molecule": 18, "channels_ranked_by_the_learned_potential": 2, "saddles_sought": 0, "saddles_that_it_found": 0}, "doubts": ["Some of these results are doubtful; see the notes after them."], "channels": [{"reaction": "PtF2 → PtF + F", "how": "a ligand leaves the metal", "products_less_the_molecule": {"enthalpy_at_298_K_kJ_per_mol": {"ωB97M-V": 413.6, "PBE0-D3(BJ)": 428.2, "r²SCAN-D4": 481.7, "ωB97M(2)": 423.5, "CCSD(T)": 432.8}, "agreement": "They agree on its sign, and span 68 kJ/mol, or 16% of ωB97M-V's.", "the_same_in_plane_waves": {"rev-vdW-DF2": 488.0, "r²SCAN+rVV10": 484.1, "optB88-vdW": 479.4, "RPBE": 447.0}, "spin–orbit_shift_within_those_kJ_per_mol (self-consistent two-component PBE0's)": 2.5, "PBE0-D3(BJ)_entropy_at_298_K_and_1_bar_J_per_mol_K": 141}, "ceiling_on_the_forward_rate_at_300_°C": {"log10_per_s_in_100_Pa_of_N2": {"ωB97M-V": -26.3, "PBE0-D3(BJ)": -27.6, "r²SCAN-D4": -32.3, "ωB97M(2)": -27.2, "CCSD(T)": -28.0}, "in_ωB97M-V": {"at_high_pressure": {"log10_per_s": -20.4, "Arrhenius_energy_kJ_per_mol": 411, "log10_of_the_prefactor_per_s": 17.1}, "log10_of_the_share_of_10_Pa_of_this_reactant_that_this_step_alone_would_split_at_equilibrium": -13.1}}}], "these_channels_together": {"conditions": "10 Pa of the vapour in 100 Pa of N2. In ωB97M-V at 300 °C the fastest is PtF2 → PtF + F, which has only a ceiling. It's for single molecules, with no oligomer counted.", "fastest_of_them_at_300_°C": "the same in every method", "log10_of_the_ceiling_on_the_forward_rate_per_s": {"100 °C": {"ωB97M-V": -46.1, "PBE0-D3(BJ)": -48.1, "r²SCAN-D4": -55.4, "ωB97M(2)": -47.5, "CCSD(T)": -48.7}, "200 °C": {"ωB97M-V": -34.1, "PBE0-D3(BJ)": -35.7, "r²SCAN-D4": -41.4, "ωB97M(2)": -35.2, "CCSD(T)": -36.2}, "300 °C": {"ωB97M-V": -26.3, "PBE0-D3(BJ)": -27.6, "r²SCAN-D4": -32.3, "ωB97M(2)": -27.2, "CCSD(T)": -28.0}, "400 °C": {"ωB97M-V": -20.9, "PBE0-D3(BJ)": -22.0, "r²SCAN-D4": -26.0, "ωB97M(2)": -21.6, "CCSD(T)": -22.3}}, "spread_across_methods_in_powers_of_ten": {"100 °C": 9.3, "200 °C": 7.3, "300 °C": 6.0, "400 °C": 5.1}, "°C_at_which_the_ceiling_on_the_forward_rate_reaches_0.01_per_s": {"ωB97M-V": "over 800", "PBE0-D3(BJ)": "over 800", "r²SCAN-D4": "over 800", "ωB97M(2)": "over 800", "CCSD(T)": "over 800"}, "°C_at_which_PtF2 → PtF + F_alone_would_split_1%_of_10_Pa_of_its_reactant_at_equilibrium": {"ωB97M-V": "over 800", "PBE0-D3(BJ)": "over 800", "r²SCAN-D4": "over 800", "ωB97M(2)": "over 800", "CCSD(T)": "over 800"}}, "species": [{"species": "PtF2", "spin_in_ωB97M-V": "triplet", "spins_relaxed_in_DFT": ["singlet", "triplet"], "other_low_spins'_electronic_energies_over_it_kJ_per_mol": {"broken-symmetry singlet": {"ωB97M-V": 35.6, "PBE0-D3(BJ)": 34.3, "r²SCAN-D4": 32.3, "ωB97M(2)": 34.9}}, "in_PBE0-D3(BJ)": {"ligands": [{"ligand": "F", "count": 2, "distances_Å": {"Pt–F": [1.821]}, "summed_bond_order": 0.79, "intrinsic_charge_e": -0.48}], "centre's_charge_e": {"intrinsic": 0.96, "Bader": 1.06}, "dipole_moment_D": 0.0, "highest_filled_level_eV": -8.69, "orbital_gap_eV": 3.47, "zero_point_energy_kJ_per_mol": 10.5, "entropy_at_298_K_J_per_mol_K": 264, "atoms_Å": "Pt 0.000 0.000 0.000; F -1.530 -0.571 0.804; F 1.531 0.571 -0.803"}}, {"species": "PtF", "spin_in_ωB97M-V": "doublet", "spins_relaxed_in_DFT": ["doublet", "quartet"], "in_PBE0-D3(BJ)": {"ligands": [{"ligand": "F", "count": 1, "distances_Å": {"Pt–F": [1.88]}, "summed_bond_order": 0.74, "intrinsic_charge_e": -0.55}], "centre's_charge_e": {"intrinsic": 0.55, "Bader": 0.57}, "atoms_Å": "Pt 0.000 0.000 0.000; F 1.637 0.582 -0.720"}}, {"species": "F", "spin_in_ωB97M-V": "doublet"}], "relaxed_again_in_plane_waves": {"method": "From the same search, relaxed in rev-vdW-DF2 with the spin held, and with vibrations by finite differences. Its entropy is harmonic, at 1 bar, with softer modes raised to 50 cm⁻¹.", "species": [{"species": "PtF2", "in_rev-vdW-DF2": {"spin": "triplet", "entropy_at_298_K_J_per_mol_K": 273, "wavenumbers_cm⁻¹_(imaginary_as_negative)": "167 167 658 709"}, "other_low_spins'_electronic_energies_over_it_kJ_per_mol": {"singlet": {"rev-vdW-DF2": 27.1, "r²SCAN+rVV10": 31.8, "optB88-vdW": 26.4, "RPBE": 27.4}}, "the_singlet_was_relaxed_as_a_closed_shell_and_its_energy_has_opposed_spins_in": ["rev-vdW-DF2", "r²SCAN+rVV10", "optB88-vdW", "RPBE"]}]}, "notes_on_the_results": {"doubts": ["PtF2 has a degenerate ground state, whose spin–orbit lowering (about 9 kJ/mol to first order) is treated only roughly, and may be off by half or more. Every method shares that error.", "The DFT code warned of PtF in r²SCAN-D4 (unstable start), so that method's value is less sure."]}, "run_times": ["search over shapes, conformers and spins, with the learned potential OrbMol-v2, 2 runs (2 to 3 atoms): 13 to 16 s each on 4 vCPUs (AMD EPYC).", "rev-vdW-DF2 relaxations and vibrations in plane waves, in the DFT code (3 atoms): 609 s on 8 vCPUs (AMD EPYC).", "single points in four functionals in plane waves, in the DFT code, 6 runs (1 to 3 atoms): 52 to 258 s each on 8 vCPUs (AMD EPYC).", "PBE0-D3(BJ) relaxations and vibrations, in the DFT code, 3 runs (1 to 3 atoms): 5 to 953 s each on 4 vCPUs (AMD EPYC).", "single points in four functionals, with PBE0's charges and bond orders, in the DFT code, 4 runs (1 to 3 atoms): 7 to 193 s each on 4 vCPUs (AMD EPYC).", "survey of the ways to fall apart, with the learned potential OrbMol-v2 (3 atoms): 25 s on 4 vCPUs (AMD EPYC).", "PBE0 single points without and with spin–orbit coupling, in the DFT code, 3 runs (2 to 3 atoms): 4 to 40 s each on 4 vCPUs (AMD EPYC).", "CCSD(T) in a triple-zeta basis, and MP2 in a quadruple-zeta one, in the DFT code (3 atoms): 59 s on 8 vCPUs (AMD EPYC).", "CCSD(T) in a triple-zeta basis, and MP2 in a quadruple-zeta one, in the DFT code, 2 runs (1 to 2 atoms): 4 to 75 s each on 4 vCPUs (AMD EPYC)."]}